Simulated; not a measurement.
{"formula": "Sr6YRh(BO3)6", "space_group": "R-3", "property": "point defect", "of": {"defect": "O vacancy", "site": ["O", "18f", 0.0071, 0.2631, 0.1873]}, "method": {"name": "HSE06 supercell at one k-point, with the atoms held where r²SCAN left them after a search in PBEsol, and corrected for its size", "program": "VASP 6.6.1, with our DFT code for the band gap and the permittivities, and pydefect 0.10.1 for the correction", "known_error": "Seven anion vacancies' levels were 0.5 eV from measured ones on average."}, "notes": ["In such a compound of Rh, HSE06's gap may be too wide as well as too narrow, and the levels' depths err with it.", "The remaining notes are on the crystal's structure and ground state.", "In our tests on compounds of Rh, Ir, Pd, Pt or Au with oxygen or a halogen, the gap in r²SCAN was typically 30 to 50% narrower than HSE06's, which may itself be too wide."], "caution": "Some of these results are doubtful; see the notes after them.", "structure": {"cell": {"a": 12.231, "c": 9.116}, "sites": [["Sr", "18f", 0.0427, 0.4708, 0.3034], ["Y", "3a", 0, 0, 0], ["Rh", "3b", 0, 0, 0.5], ["B", "18f", 0.0562, 0.1928, 0.2408], ["O", "18f", 0.0071, 0.2631, 0.1873], ["O", "18f", 0.0322, 0.8726, 0.1534], ["O", "18f", 0.0419, 0.1631, 0.3895]], "relaxed_in": "r²SCAN", "starting_structure": "a calculated one from the Materials Cloud three-dimensional crystals database, as copied in the data set Massive Atomic Diversity"}, "values": {"host_band_gap_eV": 4.39, "stable_charges": [2, 1, 0], "further_charges_may_be_stable": true, "transition_levels": [{"charges": "+2/+1", "above_valence_band_eV": 2.1, "below_conduction_band_eV": 2.29}, {"charges": "+1/0", "above_valence_band_eV": 4.24, "below_conduction_band_eV": 0.15}]}, "ground_state": {"method": "r²SCAN", "program": "our DFT code", "energy_above_hull_meV_per_atom": 0, "magnetic_order": "none"}, "notes_on_the_results": {"notes": ["Charges from +2 to 0 were calculated, in a supercell of 128 atoms whose images lie 12.2 Å apart. There, at one mean-value k-point, away from Γ, VASP relaxed seven defect structures with PBEsol, and then, with r²SCAN, the best at each charge that the defect held. A relaxation stops, often at its first step in the second functional, once it is predicted to gain under 4 meV more in the first or 8 meV in the second, and that gain is counted. One that runs out of steps may have up to 50 meV left. The size correction (after Kumagai and Oba) uses a static permittivity of 10.1 to 10.3 by axis. Of three sites it is on the one that is lowest at a charge of +2, by 0.28 and 0.87 eV in PBEsol. Its other charges were started only there, and on another site its levels may differ.", "VASP then ran HSE06 on three of the defect's structures and on the perfect cell, with the atoms held. Those are the states that were stable in r²SCAN or might become so, and the hybrid hasn't tested any other charge. The valence-band top is the perfect cell's highest level, moved by r²SCAN's step from its k-point to the true top, and the gap of 4.4 eV is HSE06's by our DFT code.", "As the Fermi level rises through the gap, the defect's charge seems to go from +2 to +1, then 0. (+2/+1) lies 2.10 eV above the valence-band top and 2.29 eV below the conduction-band bottom. (+1/0) lies 4.24 eV above the valence-band top and 0.15 eV below the conduction-band bottom. No negative state was found to be stable in the gap.", "Counting from the valence-band top, the study from r²SCAN's energies, in the same gap, has (+2/+1) at 2.10 eV; (+1/0) at 3.83 eV.", "At a charge of +2, its nearest B (at first 1.36 Å away) moves about 0.6 Å outwards. At a charge of +1, with one unpaired electron and 84% of the atoms' spin on one Rh, one O atom nearby moves 2.1 Å, into the empty site (so that the vacancy is then on that atom's site), and then has 1 B at 1.34 Å. At a charge of 0, its nearest B (at first 1.36 Å away) moves about 0.1 Å inwards.", "No run was made at a negative charge, since the search stops where PBEsol shows no level of the defect's own for more electrons, so such a state isn't ruled out.", "At a charge of +1 the vacancy has moved from the site that is named to a neighbouring one, which may be of another kind. Only the nearest neighbours are listed, so longer bonds may be left out.", "The study in r²SCAN has these doubts, which the hybrid hasn't tested. A separate search, for the crystal's neutral vacancies, which our DFT code relaxed from a learned potential's guesses, found this defect lower, with a formation energy at the valence-band top of 2.64 eV at a charge of 0, though perhaps on another site. So a stable charge or a level may be missing or wrong here."]}, "run_times": {"this_property": ["Our DFT code, r²SCAN single point (32 atoms, 3×3×3 k-mesh): 12 s on 4 vCPUs (AMD EPYC).", "Our DFT code, HSE06 single point with band energies (32 atoms, 3×3×3 k-mesh, bands at 2 k-points): 1.7 min on 16 vCPUs (AMD EPYC).", "Our DFT code, r²SCAN single point with band energies (32 atoms, 4×4×4 k-mesh, bands at 4 k-points): 8 s on 16 vCPUs (AMD EPYC).", "Our DFT code, r²SCAN DFPT Γ-point phonons, permittivity and Born charges with their ground state (32 atoms, 54 k-points, further k-points of its own for the field's response): 95 s on 16 vCPUs (AMD EPYC).", "pydefect, finite-size charge corrections, 11 runs: 2 to 3 s each on 4 vCPUs, summing to 28 s.", "Its runs, timed or not, include those on the perfect crystal, and the semilocal search for the defect's structures."]}}